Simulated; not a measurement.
{"formula": "Ba2Zn2P3", "space_group": "C2/m", "property": "spin–orbit splittings at the band edges", "method": {"name": "r²SCAN with spin–orbit coupling", "program": "dft", "known_error": "In our tests on 11 semiconductors with no atom heavier than tellurium, r²SCAN's split-off energies were typically 5% under the measured ones (in Carrier and Wei, arXiv:cond-mat/0403409), while its gaps are usually too narrow, and its spin splittings have had only one test against measurement (Sakano et al., arXiv:1205.3005)."}, "notes": ["The bands, and so the gap, were made self-consistent with spin–orbit coupling, with no atom moved.", "The crystal has an inversion, which with time reversal keeps every level twofold, so no band's spins are split.", "Coordinates of k are in the reciprocal axes of the conventional cell."], "caution": "The crystal's structure or ground state is in some doubt; see the notes after the results.", "values": {"r²SCAN_gap_without_the_coupling_eV": 0.25, "r²SCAN_gap_with_the_coupling_eV": 0.25, "valence_top_at": "near k = (0.58, 0, 0.17)", "conduction_bottom_at": "near k = (0.79, 0, −0.1)", "valence_spin_splitting_meV": 0, "valence_spin_splitting_coefficient_α_eV_Å": 0, "conduction_spin_splitting_meV": 0, "conduction_spin_splitting_coefficient_α_eV_Å": 0}, "structure": {"cell": {"a": 16.617, "b": 4.233, "c": 11.965, "beta": 126.43}, "sites": [["Ba", "4i", 0.1103, 0, 0.4504], ["Ba", "4i", 0.2297, 0, 0.8331], ["Zn", "4i", 0.0845, 0, 0.1393], ["Zn", "4i", 0.464, 0, 0.1814], ["P", "4i", 0.1006, 0, 0.949], ["P", "4i", 0.361, 0, 0.7257], ["P", "4i", 0.4372, 0, 0.3856]], "relaxed_in": "r²SCAN+rVV10", "starting_structure": "a calculated one, made by putting other elements into a structure from the Materials Project or the Crystallography Open Database and relaxing it with the learned potential PET-OMat"}, "ground_state": {"method": "r²SCAN+rVV10", "program": "dft", "energy_above_hull_meV_per_atom": 29, "magnetic_order": "none"}, "notes_on_the_results": {"notes": ["Without the coupling, neither edge is a threefold level that lies clear of the other bands, so no split-off energy is given.", "The remaining notes are on the crystal's structure and ground state.", "In r²SCAN+rVV10, a gap as narrow as this crystal's is often half the real one, or less."]}, "run_times": {"this_property": ["r²SCAN single point (14 atoms, 36 k-points): 12 s on 4 vCPUs (AMD EPYC).", "r²SCAN single point (14 atoms, 120 k-points): 8 s on 16 vCPUs (AMD EPYC).", "r²SCAN single point with band energies, 3 runs (14 atoms, 81 k-points): from 10 s (bands at 22 k-points) to 19 s (bands at 138 k-points) on 16 vCPUs (AMD EPYC), summing to 42 s.", "r²SCAN+SOC single point with band energies (14 atoms, 54 k-points, with a search for the band edges over many further k-points): 26 s on 16 vCPUs (AMD EPYC).", "Together these used 21 vCPU-minutes."]}}